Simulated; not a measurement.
{"series": "Ions by the loss of Cl from MCl(OMe), in the gas", "what_changes": "the central atom, M", "about": "These values are gathered from the members' own records, and the series may have further members that aren't given here. A pair of members is compared in the methods that have both. The methods disagree on it if two put it in opposite orders, each by more than any stated margin, and it's otherwise too close to tell if one is within that margin. Signs are counted likewise. A percentage is null where the mean size is within the margin. Agreement between methods doesn't show that they're right.", "quantities": [{"quantity": "the threshold at 0 K of dissociative attachment, with the electron on what is lost, in eV", "methods_and_checks": ["A threshold is the least energy that an electron has to bring for the parts at rest, with no barrier or resonance calculated, and a negative one means that the step gives out energy. Single points in PySCF, in a triple-zeta basis with diffuse functions (quadruple zeta for CCSD(T)), on ωB97X-D3(BJ) structures, with a shared spin–orbit shift and, unless the value is vertical, zero-point energy. A member may never have been made. Each ion has the lowest form that any start reached. Other isomers weren't searched for, and may lie lower. Thresholds of attachment aren't checked against measurements."], "members": [{"member": "e⁻ + MgCl(OMe) → Mg(OMe) + Cl⁻", "ωB97M-V": 1.29, "PBE0-D3(BJ)": 1.13, "r²SCAN-D4": 1.15, "B2GP-PLYP-D3(BJ)": 1.21, "CCSD(T)": 1.27}, {"member": "e⁻ + TiCl(OMe) → Ti(OMe) + Cl⁻", "note": "The methods disagree on the spin of Ti(OMe): the doublet is lower in ωB97M-V, by up to 0.06 eV. The relaxed Ti(OMe) is taken as the quartet in every method.", "ωB97M-V": 1.69, "PBE0-D3(BJ)": 1.69, "r²SCAN-D4": 1.73, "B2GP-PLYP-D3(BJ)": 1.87, "CCSD(T)": 1.92}, {"member": "e⁻ + ZrCl(OMe) → Zr(OMe) + Cl⁻", "note": "The singlet of ZrCl(OMe) lies too close to its triplet to be sure of its spin. In the reference determinant of B2GP-PLYP-D3(BJ), Zr(OMe) is a mixture of spins (⟨S²⟩ is 0.95, against 0.75 for a pure doublet), which makes B2GP-PLYP-D3(BJ) less sure.", "ωB97M-V": 1.49, "PBE0-D3(BJ)": 1.8, "r²SCAN-D4": 1.81, "B2GP-PLYP-D3(BJ)": 1.68, "CCSD(T)": 1.46}, {"member": "e⁻ + HfCl(OMe) → Hf(OMe) + Cl⁻", "ωB97M-V": 1.66, "PBE0-D3(BJ)": 1.6, "r²SCAN-D4": 1.7, "B2GP-PLYP-D3(BJ)": 1.78, "CCSD(T)": 1.71}, {"member": "e⁻ + TaCl(OMe) → Ta(OMe) + Cl⁻", "note": "The methods disagree on the spin of TaCl(OMe): the quartet is lower in PBE0-D3(BJ) and r²SCAN-D4, by up to 0.14 eV. The relaxed TaCl(OMe) is taken as the doublet in every method. In ωB97M-V, TaCl(OMe) is a mixture of spins (⟨S²⟩ is 0.96, against 0.75 for a pure doublet), and no energy is corrected for that. Its own record has more doubts.", "ωB97M-V": 1.83, "PBE0-D3(BJ)": 1.9, "r²SCAN-D4": 2.14, "B2GP-PLYP-D3(BJ)": 1.97, "CCSD(T)": 1.78}, {"member": "e⁻ + MoCl(OMe) → Mo(OMe) + Cl⁻", "ωB97M-V": 0.75, "PBE0-D3(BJ)": 0.76, "r²SCAN-D4": 0.74, "B2GP-PLYP-D3(BJ)": 0.86, "CCSD(T)": 0.8}, {"member": "e⁻ + ZnCl(OMe) → Zn(OMe) + Cl⁻", "ωB97M-V": 0.9, "PBE0-D3(BJ)": 0.87, "r²SCAN-D4": 0.84, "B2GP-PLYP-D3(BJ)": 0.89, "CCSD(T)": 1.01}, {"member": "e⁻ + BCl(OMe) → B(OMe) + Cl⁻", "ωB97M-V": -0.56, "PBE0-D3(BJ)": -0.11, "r²SCAN-D4": -0.04, "B2GP-PLYP-D3(BJ)": -0.35, "CCSD(T)": -0.5}, {"member": "e⁻ + AlCl(OMe) → Al(OMe) + Cl⁻", "ωB97M-V": -0.78, "PBE0-D3(BJ)": -0.45, "r²SCAN-D4": -0.3, "B2GP-PLYP-D3(BJ)": -0.53, "CCSD(T)": -0.59}, {"member": "e⁻ + GaCl(OMe) → Ga(OMe) + Cl⁻", "ωB97M-V": -1.51, "PBE0-D3(BJ)": -1.3, "r²SCAN-D4": -1.22, "B2GP-PLYP-D3(BJ)": -1.39, "CCSD(T)": -1.45}, {"member": "e⁻ + InCl(OMe) → In(OMe) + Cl⁻", "ωB97M-V": -1.58, "PBE0-D3(BJ)": -1.44, "r²SCAN-D4": -1.34, "B2GP-PLYP-D3(BJ)": -1.6, "CCSD(T)": -1.61}, {"member": "e⁻ + SiCl(OMe) → Si(OMe) + Cl⁻", "ωB97M-V": 1.17, "PBE0-D3(BJ)": 1.08, "r²SCAN-D4": 1.06, "B2GP-PLYP-D3(BJ)": 1.08, "CCSD(T)": 1.09}, {"member": "e⁻ + GeCl(OMe) → Ge(OMe) + Cl⁻", "ωB97M-V": 0.73, "PBE0-D3(BJ)": 0.78, "r²SCAN-D4": 0.76, "B2GP-PLYP-D3(BJ)": 0.77, "CCSD(T)": 0.75}, {"member": "e⁻ + SnCl(OMe) → Sn(OMe) + Cl⁻", "ωB97M-V": 0.6, "PBE0-D3(BJ)": 0.64, "r²SCAN-D4": 0.64, "B2GP-PLYP-D3(BJ)": 0.66, "CCSD(T)": 0.64}, {"member": "e⁻ + SeCl(OMe) → Se(OMe) + Cl⁻", "ωB97M-V": -0.95, "PBE0-D3(BJ)": -0.83, "r²SCAN-D4": -0.88, "B2GP-PLYP-D3(BJ)": -0.94, "CCSD(T)": -0.9}, {"member": "e⁻ + TeCl(OMe) → Te(OMe) + Cl⁻", "ωB97M-V": -0.86, "PBE0-D3(BJ)": -0.76, "r²SCAN-D4": -0.81, "B2GP-PLYP-D3(BJ)": -0.84, "CCSD(T)": -0.8}], "agreement": {"margin": 0.05, "all methods": {"on_each_member's_sign": {"agree": 15, "disagree": 0, "too_close_to_tell": 1}, "on_each_pair's_order": {"agree": 113, "disagree": 3, "too_close_to_tell": 4}}, "PBE0-D3(BJ) against ωB97M-V": {"on_each_member's_sign": {"agree": 16, "disagree": 0}, "on_each_pair's_order": {"agree": 115, "disagree": 2, "too_close_to_tell": 3}, "mean_difference": 0.0931, "mean_absolute_difference_as_percent_of_the_mean_size": 11.8, "mean_absolute_difference_in_changes_between_members_as_percent_of_their_mean_size": 13.5}, "r²SCAN-D4 against ωB97M-V": {"on_each_member's_sign": {"agree": 15, "disagree": 0, "too_close_to_tell": 1}, "on_each_pair's_order": {"agree": 116, "disagree": 2, "too_close_to_tell": 2}, "mean_difference": 0.132, "mean_absolute_difference_as_percent_of_the_mean_size": 15.0, "mean_absolute_difference_in_changes_between_members_as_percent_of_their_mean_size": 16.5}, "B2GP-PLYP-D3(BJ) against ωB97M-V": {"on_each_member's_sign": {"agree": 16, "disagree": 0}, "on_each_pair's_order": {"agree": 117, "disagree": 0, "too_close_to_tell": 3}, "mean_difference": 0.0781, "mean_absolute_difference_as_percent_of_the_mean_size": 9.0, "mean_absolute_difference_in_changes_between_members_as_percent_of_their_mean_size": 8.8}, "CCSD(T) against ωB97M-V": {"on_each_member's_sign": {"agree": 16, "disagree": 0}, "on_each_pair's_order": {"agree": 117, "disagree": 1, "too_close_to_tell": 2}, "mean_difference": 0.0444, "mean_absolute_difference_as_percent_of_the_mean_size": 6.2, "mean_absolute_difference_in_changes_between_members_as_percent_of_their_mean_size": 6.5}}}, {"quantity": "the threshold at 0 K of dissociative ionisation, in eV", "methods_and_checks": ["A threshold is the least energy that an electron has to bring for the parts at rest, with no barrier or resonance calculated, and a negative one means that the step gives out energy. Single points in PySCF, in a triple-zeta basis with diffuse functions (quadruple zeta for CCSD(T)), on ωB97X-D3(BJ) structures, with a shared spin–orbit shift and, unless the value is vertical, zero-point energy. A member may never have been made. Each ion has the lowest form that any start reached. Other isomers weren't searched for, and may lie lower. The check that follows covers only the members that are marked as within it. On 16 measured thresholds of dissociative ionisation (of halomethanes, three hydrides and three carbonyls), ωB97M-V is off by a mean of 0.25 eV (2.1%), which passes the limit of 3% that was set beforehand, as do its trends."], "members": [{"member": "e⁻ + MgCl(OMe) → Mg(OMe)⁺ + Cl + 2 e⁻", "ωB97M-V": 12.14, "PBE0-D3(BJ)": 12.15, "r²SCAN-D4": 12.17, "B2GP-PLYP-D3(BJ)": 12.11, "CCSD(T)": 12.12}, {"member": "e⁻ + TiCl(OMe) → Ti(OMe)⁺ + Cl + 2 e⁻", "ωB97M-V": 11.32, "PBE0-D3(BJ)": 11.32, "r²SCAN-D4": 11.34, "B2GP-PLYP-D3(BJ)": 11.36, "CCSD(T)": 11.44}, {"member": "e⁻ + ZrCl(OMe) → Zr(OMe)⁺ + Cl + 2 e⁻", "note": "The singlet of ZrCl(OMe) lies too close to its triplet to be sure of its spin.", "ωB97M-V": 11.09, "PBE0-D3(BJ)": 11.09, "r²SCAN-D4": 11.14, "B2GP-PLYP-D3(BJ)": 11.08, "CCSD(T)": 11.12}, {"member": "e⁻ + HfCl(OMe) → Hf(OMe)⁺ + Cl + 2 e⁻", "note": "In the reference determinant of CCSD(T), Hf(OMe)⁺ is a mixture of spins (⟨S²⟩ is 0.44, against 0.00 for a pure singlet), which makes CCSD(T) less sure.", "ωB97M-V": 11.35, "PBE0-D3(BJ)": 11.25, "r²SCAN-D4": 11.37, "B2GP-PLYP-D3(BJ)": 11.32, "CCSD(T)": 11.38}, {"member": "e⁻ + TaCl(OMe) → Ta(OMe)⁺ + Cl + 2 e⁻", "note": "The methods disagree on the spin of TaCl(OMe): the quartet is lower in PBE0-D3(BJ) and r²SCAN-D4, by up to 0.14 eV. The relaxed TaCl(OMe) is taken as the doublet in every method. In ωB97M-V, TaCl(OMe) is a mixture of spins (⟨S²⟩ is 0.96, against 0.75 for a pure doublet), and no energy is corrected for that. Its own record has more doubts.", "ωB97M-V": 12.07, "PBE0-D3(BJ)": 11.76, "r²SCAN-D4": 11.93, "B2GP-PLYP-D3(BJ)": 11.92, "CCSD(T)": 11.94}, {"member": "e⁻ + MoCl(OMe) → Mo(OMe)⁺ + Cl + 2 e⁻", "ωB97M-V": 11.45, "PBE0-D3(BJ)": 11.45, "r²SCAN-D4": 11.49, "B2GP-PLYP-D3(BJ)": 11.4, "CCSD(T)": 11.42}, {"member": "e⁻ + ZnCl(OMe) → Zn(OMe)⁺ + Cl + 2 e⁻", "note": "In ωB97M-V the form found of Zn(OMe)⁺ lies 0.17 eV above Zn and OCH3⁺ (rearranged), so it's at best metastable, and a loose complex of those would be lower.", "ωB97M-V": 12.89, "PBE0-D3(BJ)": 12.81, "r²SCAN-D4": 12.91, "B2GP-PLYP-D3(BJ)": 12.75, "CCSD(T)": 12.87}, {"member": "e⁻ + BCl(OMe) → B(OMe)⁺ + Cl + 2 e⁻", "ωB97M-V": 12.08, "PBE0-D3(BJ)": 12.23, "r²SCAN-D4": 12.22, "B2GP-PLYP-D3(BJ)": 11.98, "CCSD(T)": 12.07}, {"member": "e⁻ + AlCl(OMe) → Al(OMe)⁺ + Cl + 2 e⁻", "ωB97M-V": 11.65, "PBE0-D3(BJ)": 11.74, "r²SCAN-D4": 11.77, "B2GP-PLYP-D3(BJ)": 11.59, "CCSD(T)": 11.67}, {"member": "e⁻ + GaCl(OMe) → Ga(OMe)⁺ + Cl + 2 e⁻", "ωB97M-V": 10.99, "PBE0-D3(BJ)": 11.07, "r²SCAN-D4": 11.31, "B2GP-PLYP-D3(BJ)": 11.18, "CCSD(T)": 11.2}, {"member": "e⁻ + InCl(OMe) → In(OMe)⁺ + Cl + 2 e⁻", "ωB97M-V": 10.26, "PBE0-D3(BJ)": 10.24, "r²SCAN-D4": 10.47, "B2GP-PLYP-D3(BJ)": 10.25, "CCSD(T)": 10.3}, {"member": "e⁻ + SiCl(OMe) → Si(OMe)⁺ + Cl + 2 e⁻", "ωB97M-V": 10.78, "PBE0-D3(BJ)": 10.95, "r²SCAN-D4": 11.0, "B2GP-PLYP-D3(BJ)": 10.74, "CCSD(T)": 10.82}, {"member": "e⁻ + GeCl(OMe) → Ge(OMe)⁺ + Cl + 2 e⁻", "ωB97M-V": 10.73, "PBE0-D3(BJ)": 10.83, "r²SCAN-D4": 10.9, "B2GP-PLYP-D3(BJ)": 10.68, "CCSD(T)": 10.73}, {"member": "e⁻ + SnCl(OMe) → Sn(OMe)⁺ + Cl + 2 e⁻", "ωB97M-V": 10.6, "PBE0-D3(BJ)": 10.62, "r²SCAN-D4": 10.69, "B2GP-PLYP-D3(BJ)": 10.51, "CCSD(T)": 10.58}, {"member": "e⁻ + SeCl(OMe) → Se(OMe)⁺ + Cl + 2 e⁻", "ωB97M-V": 11.37, "PBE0-D3(BJ)": 11.38, "r²SCAN-D4": 11.34, "B2GP-PLYP-D3(BJ)": 11.22, "CCSD(T)": 11.36}, {"member": "e⁻ + TeCl(OMe) → Te(OMe)⁺ + Cl + 2 e⁻", "ωB97M-V": 11.07, "PBE0-D3(BJ)": 11.06, "r²SCAN-D4": 11.0, "B2GP-PLYP-D3(BJ)": 10.91, "CCSD(T)": 11.03}], "agreement": {"margin": 0.05, "all methods": {"on_each_member's_sign": {"agree": 16, "disagree": 0}, "on_each_pair's_order": {"agree": 105, "disagree": 5, "too_close_to_tell": 10}}, "PBE0-D3(BJ) against ωB97M-V": {"on_each_member's_sign": {"agree": 16, "disagree": 0}, "on_each_pair's_order": {"agree": 110, "disagree": 1, "too_close_to_tell": 9}, "mean_difference": 0.00688, "mean_absolute_difference_as_percent_of_the_mean_size": 0.6, "mean_absolute_difference_in_changes_between_members_as_percent_of_their_mean_size": 15.2}, "r²SCAN-D4 against ωB97M-V": {"on_each_member's_sign": {"agree": 16, "disagree": 0}, "on_each_pair's_order": {"agree": 108, "disagree": 2, "too_close_to_tell": 10}, "mean_difference": 0.0756, "mean_absolute_difference_as_percent_of_the_mean_size": 0.9, "mean_absolute_difference_in_changes_between_members_as_percent_of_their_mean_size": 17.3}, "B2GP-PLYP-D3(BJ) against ωB97M-V": {"on_each_member's_sign": {"agree": 16, "disagree": 0}, "on_each_pair's_order": {"agree": 110, "disagree": 2, "too_close_to_tell": 8}, "mean_difference": -0.0525, "mean_absolute_difference_as_percent_of_the_mean_size": 0.7, "mean_absolute_difference_in_changes_between_members_as_percent_of_their_mean_size": 12.1}, "CCSD(T) against ωB97M-V": {"on_each_member's_sign": {"agree": 16, "disagree": 0}, "on_each_pair's_order": {"agree": 109, "disagree": 2, "too_close_to_tell": 9}, "mean_difference": 0.0131, "mean_absolute_difference_as_percent_of_the_mean_size": 0.4, "mean_absolute_difference_in_changes_between_members_as_percent_of_their_mean_size": 9.8}}}, {"quantity": "the threshold at 0 K of dissociative attachment, with the electron on what remains, in eV", "methods_and_checks": ["A threshold is the least energy that an electron has to bring for the parts at rest, with no barrier or resonance calculated, and a negative one means that the step gives out energy. Single points in PySCF, in a triple-zeta basis with diffuse functions (quadruple zeta for CCSD(T)), on ωB97X-D3(BJ) structures, with a shared spin–orbit shift and, unless the value is vertical, zero-point energy. A member may never have been made. Each ion has the lowest form that any start reached. Other isomers weren't searched for, and may lie lower. Thresholds of attachment aren't checked against measurements."], "members": [{"member": "e⁻ + MgCl(OMe) → Mg(OMe)⁻ + Cl", "ωB97M-V": 3.62, "PBE0-D3(BJ)": 3.48, "r²SCAN-D4": 3.64, "B2GP-PLYP-D3(BJ)": 3.62, "CCSD(T)": 3.58}, {"member": "e⁻ + TiCl(OMe) → Ti(OMe)⁻ + Cl", "ωB97M-V": 4.5, "PBE0-D3(BJ)": 4.6, "r²SCAN-D4": 4.74, "B2GP-PLYP-D3(BJ)": 4.67, "CCSD(T)": 4.57}, {"member": "e⁻ + ZrCl(OMe) → Zr(OMe)⁻ + Cl", "note": "The singlet of ZrCl(OMe) lies too close to its triplet to be sure of its spin. In the reference determinant of B2GP-PLYP-D3(BJ), Zr(OMe)⁻ is a mixture of spins (⟨S²⟩ is 2.29, against 2.00 for a pure triplet), which makes B2GP-PLYP-D3(BJ) less sure.", "ωB97M-V": 4.75, "PBE0-D3(BJ)": 4.79, "r²SCAN-D4": 4.87, "B2GP-PLYP-D3(BJ)": 4.96, "CCSD(T)": 4.66}, {"member": "e⁻ + TaCl(OMe) → Ta(OMe)⁻ + Cl", "note": "The methods disagree on the spin of TaCl(OMe): the quartet is lower in PBE0-D3(BJ) and r²SCAN-D4, by up to 0.14 eV. The relaxed TaCl(OMe) is taken as the doublet in every method. In ωB97M-V, TaCl(OMe) is a mixture of spins (⟨S²⟩ is 0.96, against 0.75 for a pure doublet), and no energy is corrected for that.", "ωB97M-V": 5.13, "PBE0-D3(BJ)": 5.0, "r²SCAN-D4": 5.17, "B2GP-PLYP-D3(BJ)": 5.22, "CCSD(T)": 4.98}, {"member": "e⁻ + MoCl(OMe) → Mo(OMe)⁻ + Cl", "ωB97M-V": 3.6, "PBE0-D3(BJ)": 3.78, "r²SCAN-D4": 3.83, "B2GP-PLYP-D3(BJ)": 3.75, "CCSD(T)": 3.52}, {"member": "e⁻ + ZnCl(OMe) → Zn(OMe)⁻ + Cl", "ωB97M-V": 2.79, "PBE0-D3(BJ)": 2.79, "r²SCAN-D4": 2.82, "B2GP-PLYP-D3(BJ)": 2.78, "CCSD(T)": 2.84}, {"member": "e⁻ + InCl(OMe) → In(OMe)⁻ + Cl", "ωB97M-V": 1.9, "PBE0-D3(BJ)": 1.86, "r²SCAN-D4": 1.95, "B2GP-PLYP-D3(BJ)": 1.82, "CCSD(T)": 1.78}, {"member": "e⁻ + SiCl(OMe) → Si(OMe)⁻ + Cl", "ωB97M-V": 4.39, "PBE0-D3(BJ)": 4.03, "r²SCAN-D4": 3.99, "B2GP-PLYP-D3(BJ)": 4.2, "CCSD(T)": 4.16}, {"member": "e⁻ + GeCl(OMe) → Ge(OMe)⁻ + Cl", "ωB97M-V": 3.7, "PBE0-D3(BJ)": 3.54, "r²SCAN-D4": 3.51, "B2GP-PLYP-D3(BJ)": 3.66, "CCSD(T)": 3.58}, {"member": "e⁻ + SnCl(OMe) → Sn(OMe)⁻ + Cl", "ωB97M-V": 3.29, "PBE0-D3(BJ)": 3.17, "r²SCAN-D4": 3.15, "B2GP-PLYP-D3(BJ)": 3.29, "CCSD(T)": 3.2}, {"member": "e⁻ + SeCl(OMe) → Se(OMe)⁻ + Cl", "ωB97M-V": 0.83, "PBE0-D3(BJ)": 0.92, "r²SCAN-D4": 0.93, "B2GP-PLYP-D3(BJ)": 0.79, "CCSD(T)": 0.77}, {"member": "e⁻ + TeCl(OMe) → Te(OMe)⁻ + Cl", "ωB97M-V": 0.86, "PBE0-D3(BJ)": 0.93, "r²SCAN-D4": 0.95, "B2GP-PLYP-D3(BJ)": 0.86, "CCSD(T)": 0.83}], "agreement": {"margin": 0.05, "all methods": {"on_each_member's_sign": {"agree": 12, "disagree": 0}, "on_each_pair's_order": {"agree": 62, "disagree": 3, "too_close_to_tell": 1}}, "PBE0-D3(BJ) against ωB97M-V": {"on_each_member's_sign": {"agree": 12, "disagree": 0}, "on_each_pair's_order": {"agree": 63, "disagree": 1, "too_close_to_tell": 2}, "mean_difference": -0.0392, "mean_absolute_difference_as_percent_of_the_mean_size": 3.6, "mean_absolute_difference_in_changes_between_members_as_percent_of_their_mean_size": 10.4}, "r²SCAN-D4 against ωB97M-V": {"on_each_member's_sign": {"agree": 12, "disagree": 0}, "on_each_pair's_order": {"agree": 62, "disagree": 2, "too_close_to_tell": 2}, "mean_difference": 0.0158, "mean_absolute_difference_as_percent_of_the_mean_size": 4.2, "mean_absolute_difference_in_changes_between_members_as_percent_of_their_mean_size": 12.1}, "B2GP-PLYP-D3(BJ) against ωB97M-V": {"on_each_member's_sign": {"agree": 12, "disagree": 0}, "on_each_pair's_order": {"agree": 62, "disagree": 1, "too_close_to_tell": 3}, "mean_difference": 0.0217, "mean_absolute_difference_as_percent_of_the_mean_size": 2.5, "mean_absolute_difference_in_changes_between_members_as_percent_of_their_mean_size": 7.9}, "CCSD(T) against ωB97M-V": {"on_each_member's_sign": {"agree": 12, "disagree": 0}, "on_each_pair's_order": {"agree": 63, "disagree": 0, "too_close_to_tell": 3}, "mean_difference": -0.0742, "mean_absolute_difference_as_percent_of_the_mean_size": 2.9, "mean_absolute_difference_in_changes_between_members_as_percent_of_their_mean_size": 5.7}}}]}